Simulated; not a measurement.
{"formula": "SnS2O6F2", "space_group": "P2_1/c", "property": "Bader charges", "method": {"name": "r²SCAN+rVV10, with Bader's analysis of the density", "program": "our DFT code", "known_error": "In our tests on over 100 crystals, our DFT code's and VASP's mean charges of an element differed by 0.01 e in the median, and by about 0.3 e at most, in perchlorates, where our DFT code's match a calculation with all the electrons."}, "notes": ["A Bader charge is not an oxidation state: in a salt it's usually smaller, and in an alloy it also counts how the atoms share the space.", "Our own script averages the atoms' charges, and gives any maximum of the density on a bond between two like atoms of a non-metal or metalloid to those atoms.", "The values leave out spin–orbit coupling.", "The remaining notes are on the crystal's structure and ground state.", "The gap in r²SCAN+rVV10 is typically 20 to 30% too narrow, by our tests."], "structure": {"cell": {"a": 5.161, "b": 9.409, "c": 13.729, "beta": 111.14}, "sites": [["Sn", "4e", 0.011, 0.1982, 0.1669], ["S", "4e", 0.1571, 0.1855, 0.9302], ["S", "4e", 0.4556, 0.0066, 0.6885], ["O", "4e", -0.026, 0.0654, 0.9005], ["O", "4e", 0.1113, 0.2052, 0.3512], ["O", "4e", 0.2022, 0.2435, 0.033], ["O", "4e", 0.2454, 0.0886, 0.7116], ["O", "4e", 0.3236, 0.584, 0.8259], ["O", "4e", 0.461, 0.1168, 0.2421], ["F", "4e", 0.2925, 0.5617, 0.0795], ["F", "4e", 0.4531, 0.1251, 0.9425]], "relaxed_in": "r²SCAN+rVV10", "starting_structure": "a measured one from the Crystallography Open Database"}, "values": {"mean_charges_e": {"Sn": 1.66, "S": 4.08, "O": -1.39, "F": -0.73}, "mean_basin_volumes_Å3": {"Sn": 21.8, "S": 3.6, "O": 15.7, "F": 15.7}}, "ground_state": {"method": "r²SCAN+rVV10", "program": "our DFT code", "energy_above_hull_meV_per_atom": 47, "magnetic_order": "none"}, "notes_on_the_results": {"notes": ["The remaining notes are on the crystal's structure and ground state.", "Its volume ends 5% smaller than in the measured structure from which it began. The calculation leaves out thermal and zero-point expansion."]}, "run_times": {"this_property": ["Our DFT code, r²SCAN+rVV10 single point with Bader charges (44 atoms, 60 k-points): 28 s on 16 vCPUs (AMD EPYC)."]}}